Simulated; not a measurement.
{"formula": "CaNi2As2", "space_group": "P4/nmm", "property": "electric field gradients and quadrupole couplings", "method": {"name": "r²SCAN", "program": "dft", "known_error": "In our tests on 74 crystals, 83 quadrupole couplings of various elements lay typically 10% from the measured ones, and within 25% four times in five, though small ones can be far off."}, "caution": "Some of these results are doubtful; see the notes after them.", "values": {"sites": null}, "structure": {"origin_choice": 2, "cell": {"a": 4.125, "c": 9.511}, "sites": [["Ca", "2c", 0.25, 0.25, 0.2478], ["Ni", "2a", 0.75, 0.25, 0], ["Ni", "2c", 0.25, 0.25, 0.6221], ["As", "2b", 0.75, 0.25, 0.5], ["As", "2c", 0.25, 0.25, 0.8693]], "relaxed_in": "r²SCAN", "starting_structure": "a calculated one from the Alexandria database"}, "ground_state": {"method": "r²SCAN", "program": "dft", "energy_above_hull_meV_per_atom": 9, "magnetic_order": "none"}, "notes_on_the_results": {"notes": ["The gradients are for atoms at rest. Vzz is the tensor's principal value of largest size, in 10²¹ V/m², and η its asymmetry. C_Q is the size of eQVzz/h, for ⁷⁵As, which has spin 3/2 and Q = +311 mb (Stone, IAEA, INDC(NDS)-0833, 2021). A site's number counts its element's sites in the structure's order. None is given as a value, since a gradient at As didn't settle.", "At As1, Vzz = −12.7 along c and η = 0, so ⁷⁵As has C_Q = 95.5 MHz and its NQR line at 47.7 MHz.", "The gradient at As2 didn't settle, since its Vzz of about +0.17 changes by 0.05 on a coarser mesh of k-points.", "By Löwdin's projections, As1's p orbital along the axis of Vzz holds 1.39 electrons, and the two across it 1.14 each on average. These counts move charge from anions to cations, so they compare only between sites with like neighbours, and to about 0.03 electron. In our tests such counts followed large changes of a gradient, but not always those of about 10%.", "Vzz at other sites: Ca +0.47, Ni1 −0.08, Ni2 −1.65.", "At another element's site that isn't called unsure, a coarser mesh of k-points may change the gradient by up to a quarter, or by 0.04 × 10²¹ V/m² where it is small.", "The remaining notes are on the crystal's structure and ground state.", "The crystal lies 9 meV per atom above another structure of this formula, one from the Materials Project in space group I4/mmm."]}, "run_times": {"this_property": ["r²SCAN single point with electric field gradients (10 atoms, 2,352 k-points): 19 s on 16 vCPUs (AMD EPYC).", "r²SCAN single point with electric field gradients (10 atoms, 1,152 k-points): 37 s on 4 vCPUs (AMD EPYC).", "r²SCAN single point (10 atoms, 576 k-points): 34 s on 4 vCPUs (AMD EPYC).", "Together these used 9.8 vCPU-minutes."]}}